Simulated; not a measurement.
{"property": "adsorption energy", "adsorbate": "Ni(CO)4", "adsorbate_name": "tetracarbonylnickel", "adsorbate_formula": "C4NiO4", "surface": "bare NiSi(010), in the setting Pnma, whose b is the shortest axis", "series": ["Adsorption of the metal carbonyls on bare NiSi(010), in the setting Pnma, whose b is the shortest axis, changing the metal", "Adsorption of compounds of Ni on bare NiSi(010), in the setting Pnma, whose b is the shortest axis, changing the ligands"], "definition": "The energy of the slab with one adsorbate, less those of the relaxed clean slab and the free adsorbate, so that a negative one means binding. It has no zero-point, thermal or spin–orbit term.", "method": "Plane-wave PAW DFT, with a dipole correction and Gaussian smearing of 0.2 eV, extrapolated to none. r²SCAN+rVV10 relaxed the slabs at a cutoff of 570 eV with a shifted 2×2 mesh, and their energies are single points with a shifted 3×3 mesh. rev-vdW-DF2 and vdW-DF2 each relaxed the lowest structure and its references again, with no search of its own (so a looser form may be lower in it) and with the slab scaled to its own lattice, at 510 eV (570 for vdW-DF2). The free adsorbate is in a box, at Γ with 0.01 eV of smearing, relaxed from a conformer that the learned potential OrbMol chose. The DFT code's cutoffs are the middle of a smooth edge, and its single points have its search for lower electronic states. The slab's runs have no spin, and that with the adsorbate was tested for a magnetic state.", "slab": "The slab was cut from the bulk crystal, with 5 atomic layers. The lowest 2 are held at the bulk's places. Its cell has 40 Ni and 40 Si, and one adsorbate on one side, which is 0.89 per nm².", "search": "The learned potential PET-MAD with D3 and another learned potential proposed poses from 240 starts and 64 further moves. DFT took a few steps in 13 trials, and went on to relax 6. The search was for the whole molecule, and didn't look for its reactions, whose products may lie much lower. Starts were put in contact, so a barrier may lie between the gas and a structure here.", "known_errors": "This sort of face wasn't checked against measurements. On others r²SCAN+rVV10 mostly bound small adsorbates too strongly, with mean errors of 23% for atoms, radicals and CO on bare metals, 31% for other molecules there and 41% on bare conducting compounds. Against the RPA on its own structures, on Cu, Ru, Mo and TiN, r²SCAN+rVV10 bound molecules more strongly by 0.42 eV on average (44%, in 38 cases), and atoms and radicals by 0.45 eV (12%, in 17). rev-vdW-DF2 did so by 21% and 13%. In 70 random cases, two searches that were at least as thorough as this one differed by over 0.05 eV in five (by up to 1.2 eV, or about 50%), and in a sixth only one of them found a minimum with the molecule whole. So a lower structure is missed in a few per cent or more. In 25 cases, 1.3 to 2 times the area moved the energy by 0.02 eV on average (1%), and 0.19 at most. On ten metallic faces two more held layers moved CO's and O's energies by 0.06 eV on average (2%), and by 0.13 at most.", "notes": ["This five-layer slab takes a (1×2) distortion of up to 0.5 Å, which is calculated and not a measured one, and an adsorbate can change it.", "The energies here count from a higher, metastable form."], "doubts": ["Some of these results are doubtful; see the notes after them."], "adsorption_energy_eV": {"r²SCAN+rVV10": -1.77, "rev-vdW-DF2": -1.51, "vdW-DF2": null}, "why_null": {"vdW-DF2": "It didn't keep this form in that functional. It is split into C3NiO3 (bonded to the surface's Ni and Si) and CO (bonded to the surface's Ni). Within the adsorbate 1 Ni–C bond opened. Within the slab 2 Ni–Si bonds opened and 1 Ni–Si bond formed."}, "agreement": "The 2 functionals agree on the sign. They span 0.26 eV, or 15% of r²SCAN+rVV10's value.", "lower_product_from_another_start": {"about": "So in r²SCAN+rVV10 the whole adsorbate is at best metastable. The barrier to this wasn't calculated and may be high, and other products may lie lower.", "binding": "It is split into C3NiO3 (bonded to the surface's Ni and Si) and CO (bonded to the surface's Ni). Within the adsorbate 1 Ni–C bond opened.", "energy_from_the_same_zero_eV": {"r²SCAN+rVV10": -2.58, "rev-vdW-DF2": null, "vdW-DF2": null}, "why_null": {"rev-vdW-DF2": "In that functional the slab distorted far from the adsorbate, so its energy isn't that of binding alone.", "vdW-DF2": "It didn't keep this form in that functional. It is split into C2NiO2 (bonded to the surface's Ni and Si) and 2 × CO (bonded to the surface's Ni). Within the adsorbate 2 Ni–C bonds opened."}}, "in_r²SCAN+rVV10": {"geometry": {"about": "A bond here is a distance within 0.4 Å of the sum of two covalent radii, or 0.3 Å with H.", "binding": "2 of its C are each bonded to 1 Ni of the surface; its Ni is bonded to 2 Ni and 1 Si of the surface; 1 of its C is bonded to 1 Si of the surface.", "bonds_to_the_surface": {"adsorbate C (which had bonds to 1 Ni and 1 O) to surface Ni": {"ang": [1.82, 1.86], "bond_index_ICOBI": [0.57, 0.52]}, "adsorbate Ni (which had bonds to 4 C) to surface Ni": {"ang": [2.44, 2.52], "bond_index_ICOBI": [0.11, 0.11]}, "adsorbate Ni (which had bonds to 4 C) to surface Si": {"ang": [2.43], "bond_index_ICOBI": [0.23]}, "adsorbate C (which had bonds to 1 Ni and 1 O) to surface Si": {"ang": [1.98], "bond_index_ICOBI": [0.75]}}, "height_of_its_lowest_C_over_the_outermost_Ni_and_Si_ang": 1.81, "its_most_changed_bonds_free_and_adsorbed_ang": {"Ni–C": [[1.795, 2.129], [1.795, 1.989], [1.795, 1.873], [1.795, 1.772]], "C–O": [[1.138, 1.169], [1.138, 1.16], [1.138, 1.157], [1.138, 1.136]]}, "largest_move_in_the_slab_but_for_H_ang": {"Ni": 0.45}, "shortest_distance_to_its_periodic_images_ang": 5.88}, "parts_of_the_energy_eV": {"straining_the_slab": 0.69, "straining_the_adsorbate": 1.96, "between_its_periodic_images_without_the_slab": 0.0, "joining_the_two_in_those_shapes": -4.42}, "rVV10's_term_within_the_whole_eV": -0.55, "bader_charges_e": {"net_on_the_adsorbate's_atoms": -0.89, "at_its_closest_bonds_before_and_after": {"surface Ni": [-0.53, -0.23], "adsorbate Ni (which had bonds to 4 C)": [0.61, 0.45], "adsorbate C (which had bonds to 1 Ni and 1 O)": [1.03, 0.86], "surface Si": [0.27, 0.64]}}, "dipole_of_the_free_adsorbate_debye": 0.0, "work_function_clean_and_covered_eV": [4.81, 4.97], "d_band_centre_of_the_clean_site_from_the_fermi_level_eV": {"Ni": -1.97}, "other_relaxed_structures": [{"binding": "1 of its C is bonded to 1 Ni and 1 Si of the surface; 1 of its C is bonded to 1 Ni of the surface; 1 of its O is bonded to 1 Si of the surface; its Ni is bonded to 2 Ni and 1 Si of the surface.", "closest_bonds": ["adsorbate C (which had bonds to 1 Ni and 1 O) to surface Ni, 1.89 Å", "adsorbate C (which had bonds to 1 Ni and 1 O) to surface Ni, 1.90 Å"], "energy_from_the_same_zero_eV": -1.54}], "structure": {"about": "In Å, from the slab's nearest atom, with z along the outward normal.", "cell_ang": [[10.179, 0.0, 0.0], [0.0, 11.095, 0.0], [0.0, 0.0, 28.0]], "adsorbate": ["Ni 1.51 0.48 1.86", "C 2.35 2.11 1.50", "O 3.04 2.89 2.04", "C 1.44 0.60 3.63", "O 1.42 0.73 4.76", "C -0.61 0.34 1.68", "O -1.39 0.51 2.51", "C 2.80 -1.03 1.81", "O 3.31 -1.62 2.67"], "nearest_atoms_of_the_slab": ["Ni 0.00 0.00 0.00", "Ni 2.57 -0.81 -0.02", "Si 1.62 1.63 -0.28", "Ni -2.48 -0.58 -0.45", "Si 4.49 -2.08 -0.42", "Si 4.26 4.33 -0.33", "Si 1.82 -3.20 -0.32", "Si -0.79 -2.20 -0.36", "Ni 5.07 0.18 -0.40", "Ni 2.65 3.29 -1.73", "Si -1.36 0.99 -1.71", "Si 3.51 1.03 -1.73", "Si -3.40 1.58 -0.40", "Ni 2.54 5.72 -0.34"]}}, "as_the_other_functionals_relaxed_it": {"rev-vdW-DF2": {"lattice_longer_by_percent": 0.9, "binding": "2 of its C are each bonded to 1 Ni of the surface; its Ni is bonded to 2 Ni and 1 Si of the surface; 1 of its C is bonded to 1 Si of the surface. Within the slab 3 Ni–Si bonds formed.", "bond_from_its_C_to_Ni_ang": 1.84, "clean_slab's_largest_move_from_r²SCAN+rVV10's_scaled_one_ang": 0.5}}, "orbital_levels_from_the_vacuum_eV": {"about": "An empty level within 1.2 eV of the vacuum is left out.", "r²SCAN+rVV10": {"free_adsorbate": {"highest_filled": -6.83, "lowest_empty": -1.99}}}, "notes_on_the_results": {"doubts": ["In rev-vdW-DF2 an atom of the slab far from the adsorbate moved by 0.4 Å, so that value may depend on the size of the cell, and compare two forms of the slab.", "It counts as whole, but has 1 Ni–C bond stretched by over 18%, and so has gone part of the way to a reaction."]}, "runs_below": "They are those on the slab with its adsorbate, and any that ran out of memory. The references' had like inputs, and are left out with their warnings. The first steps were stopped after six on purpose, which the DFT code can call a failure.", "run_times": ["relaxations with a learned potential, and not DFT (89 atoms): 49 s on one shared H100.", "search for poses with the learned potential PET-MAD-S 1.6.0 and D3 (89 atoms): 1,880 s on 16 vCPUs (AMD EPYC).", "r²SCAN+rVV10 first steps from several poses in the DFT code, 4 runs (89 atoms): 510 to 1,032 s each on 8 vCPUs (AMD EPYC, Intel Xeon).", "r²SCAN+rVV10 relaxation, 6 runs (89 atoms): 311 to 741 s each on 8 vCPUs (AMD EPYC).", "r²SCAN+rVV10 single point (89 atoms): 1,099 s on 16 vCPUs (AMD EPYC).", "r²SCAN+rVV10 single point, 2 runs (89 atoms): 399 to 529 s each on 8 vCPUs (AMD EPYC).", "rev-vdW-DF2 relaxation, 2 runs (89 atoms): 311 to 639 s each on 8 vCPUs (AMD EPYC).", "rev-vdW-DF2 single point, 2 runs (89 atoms): 147 to 150 s each on 8 vCPUs (AMD EPYC).", "vdW-DF2 relaxation, 2 runs (89 atoms): 399 to 811 s each on 8 vCPUs (AMD EPYC).", "vdW-DF2 single point, 2 runs (89 atoms): 122 to 182 s each on 8 vCPUs (AMD EPYC)."]}